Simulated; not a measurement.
{"formula": "C6H18Cl2N2O2", "space_group": "P-1", "property": "band gap", "method": {"name": "HSE06, without phonons or spin–orbit coupling, but for the values that name the coupling", "program": "dft", "known_error": "In our tests on crystals of molecules or rare-gas atoms, HSE06's gap was 2 to 4.6 eV narrower than our G₀W₀'s and 3.8 narrower than one measured band gap, though 0.3 above one edge of absorption."}, "notes": ["Coordinates of k are in the reciprocal axes of the conventional cell."], "structure": {"cell": {"a": 7.88, "b": 8.966, "c": 8.942, "alpha": 117.4, "beta": 105.63, "gamma": 98.33}, "sites": [["C", "2i", 0.1224, 0.2587, 0.1274], ["C", "2i", 0.1738, 0.4418, 0.2915], ["C", "2i", 0.1975, 0.0761, 0.8655], ["C", "2i", 0.2383, 0.3973, 0.9795], ["C", "2i", 0.2847, 0.5743, 0.1507], ["C", "2i", 0.3129, 0.0724, 0.7535], ["H", "2i", -0.0198, 0.217, 0.0316], ["H", "2i", 0.0494, 0.036, 0.7857], ["H", "2i", 0.099, 0.358, 0.8803], ["H", "2i", 0.0764, 0.4421, 0.3579], ["H", "2i", 0.1815, 0.3936, 0.6171], ["H", "2i", 0.1414, 0.1638, 0.1697], ["H", "2i", 0.186, 0.2062, 0.4769], ["H", "2i", 0.1223, 0.8268, 0.5338], ["H", "2i", 0.2227, 0.9907, 0.9199], ["H", "2i", 0.271, 0.674, 0.1149], ["H", "2i", 0.2823, 0.1511, 0.6927], ["H", "2i", 0.3149, 0.4796, 0.3897], ["H", "2i", 0.321, 0.8138, 0.6467], ["H", "2i", 0.3384, 0.4042, 0.9177], ["H", "2i", 0.3178, 0.8932, 0.508], ["H", "2i", 0.3849, 0.2897, 0.1111], ["H", "2i", 0.4286, 0.615, 0.2455], ["H", "2i", 0.461, 0.1182, 0.8344], ["O", "2i", 0.1115, 0.2673, 0.5421], ["O", "2i", 0.1618, 0.5695, 0.2402], ["N", "2i", 0.2467, 0.2576, 0.0265], ["N", "2i", 0.2656, 0.889, 0.6002], ["Cl", "2i", 0.3057, 0.0288, 0.3314], ["Cl", "2i", 0.3347, 0.6684, 0.7937]], "relaxed_in": "r²SCAN+rVV10", "starting_structure": "a measured one from the Crystallography Open Database"}, "values": {"band_gap_eV": 6.85, "gap_type": "indirect", "valence_top_at": "zone-boundary point k = (0.5, 0, −0.5)", "conduction_bottom_at": "Γ", "least_direct_gap_eV": 6.9, "least_direct_gap_at": "Γ", "band_gap_with_spin_orbit_eV": 6.84}, "ground_state": {"method": "r²SCAN+rVV10", "program": "dft", "energy_above_hull_meV_per_atom": 132, "band_gap_eV": 5.9, "magnetic_order": "none"}, "notes_on_the_results": {"notes": ["The gap with spin–orbit coupling is HSE06's, less the 0.01 eV that the coupling takes from the gap in r²SCAN on this structure.", "The remaining notes are on the crystal's structure and ground state.", "Its volume ends 5% smaller than in the measured structure from which it began. The calculation leaves out thermal and zero-point expansion."]}, "run_times": {"this_property": ["HSE06 single point with band energies (60 atoms, 12 k-points, bands at 6 k-points): 25 s on 16 vCPUs (AMD EPYC).", "r²SCAN single point, 2 runs (60 atoms): 8 s (3×3×3 k-mesh) and 18 s (96 k-points) on 16 vCPUs (AMD EPYC).", "r²SCAN single point with band energies, 2 runs (60 atoms, 3×3×3 k-mesh): 9 s (bands at 15 k-points) and 22 s (bands at 93 k-points) on 16 vCPUs (AMD EPYC).", "r²SCAN+SOC single point with band energies (60 atoms, 3×3×3 k-mesh, with a search for the band edges over many further k-points): 55 s on 16 vCPUs (Intel Xeon).", "Together these used 37 vCPU-minutes.", "Of these, the runs added for a study of the band edges with spin–orbit coupling (methods run: r²SCAN, r²SCAN+SOC) used 30 vCPU-minutes.", "A calculation may also rest on runs that weren't added for it."]}}